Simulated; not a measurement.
{"formula": "Ca3MgSi2O8", "space_group": "P2_1/c", "property": "band gap", "method": {"name": "HSE06, without phonons or spin–orbit coupling, but for the values that name the coupling", "program": "dft"}, "notes": ["Coordinates of k are in the reciprocal axes of the conventional cell."], "values": {"band_gap_eV": 6.81, "gap_type": "indirect", "valence_top_at": "zone-boundary point k = (0.5, 0.5, −0.5)", "conduction_bottom_at": "Γ", "least_direct_gap_eV": 6.85, "least_direct_gap_at": "Γ", "band_gap_with_spin_orbit_eV": 6.81}, "structure": {"cell": {"a": 9.345, "b": 5.294, "c": 13.258, "beta": 92.33}, "sites": [["Ca", "4e", 0.0738, 0.2286, 0.4204], ["Ca", "4e", 0.2195, 0.6766, 0.2577], ["Ca", "4e", 0.424, 0.2391, 0.0979], ["Mg", "4e", 0.2539, 0.7416, 0.5048], ["Si", "4e", 0.0938, 0.2263, 0.1418], ["Si", "4e", 0.3973, 0.2281, 0.3679], ["O", "4e", 0.0588, 0.7025, 0.4235], ["O", "4e", 0.067, 0.1902, 0.7559], ["O", "4e", 0.1747, 0.0415, 0.5842], ["O", "4e", 0.1866, 0.5286, 0.6278], ["O", "4e", 0.3022, 0.086, 0.938], ["O", "4e", 0.3232, 0.5519, 0.8747], ["O", "4e", 0.402, 0.1373, 0.7592], ["O", "4e", 0.447, 0.7121, 0.0725]], "relaxed_in": "r²SCAN", "starting_structure": "a measured one from the Crystallography Open Database"}, "ground_state": {"method": "r²SCAN", "program": "dft", "energy_above_hull_meV_per_atom": 17, "band_gap_eV": 5.83, "magnetic_order": "none"}, "notes_on_the_results": {"notes": ["Spin–orbit coupling doesn't change the gap in r²SCAN on this structure, and so is taken not to change HSE06's."], "on_the_method": {"known_error": "In our tests on 19 crystals other than halides to which it gave over 6 eV, HSE06 missed the measured gap, mostly an edge of absorption, by 0.65 eV on average, and was usually too narrow."}}, "run_times": {"this_property": ["HSE06 single point with band energies (56 atoms, 8 k-points, bands at 5 k-points): 51 s on 32 vCPUs (AMD EPYC).", "r²SCAN+SOC single point with band energies (56 atoms, 16 k-points, with a search for the band edges over many further k-points): 58 s on 16 vCPUs (AMD EPYC).", "Together these used 43 vCPU-minutes.", "Of these, the runs added for a study of the band edges with spin–orbit coupling (methods run: r²SCAN+SOC) used 15 vCPU-minutes.", "A calculation may also rest on runs that weren't added for it."]}}